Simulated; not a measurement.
{"formula": "Cs2BiGaBr6", "space_group": "I4/m", "property": "Bader charges", "method": {"name": "r²SCAN+rVV10, with Bader's analysis of the density", "program": "our DFT code", "known_error": "In our tests on over 100 crystals, our DFT code's and VASP's mean charges of an element differed by 0.01 e in the median, and by about 0.3 e at most, in perchlorates, where our DFT code's match a calculation with all the electrons."}, "notes": ["A Bader charge is not an oxidation state: in a salt it's usually smaller, and in an alloy it also counts how the atoms share the space.", "Our own script averages the atoms' charges, and gives any maximum of the density on a bond between two like atoms of a non-metal or metalloid to those atoms.", "The values leave out spin–orbit coupling.", "The remaining notes are on the crystal's structure and ground state.", "The ground state's two gaps alone don't show whether spin–orbit coupling has inverted the bands.", "Without spin–orbit coupling, the gap in r²SCAN+rVV10 of a compound of Pb, Bi or Po can be far wider than the real one, as it is in PbTe and Bi₂Te₃.", "With spin–orbit coupling a gap in r²SCAN+rVV10 is usually too narrow, unless the bands are inverted, so it needn't be nearer the real one than the gap without."], "structure": {"cell": {"a": 8.038, "c": 11.497}, "sites": [["Cs", "4d", 0, 0.5, 0.25], ["Bi", "2a", 0, 0, 0], ["Ga", "2b", 0, 0, 0.5], ["Br", "4e", 0, 0, 0.2485], ["Br", "8h", 0.2168, 0.2808, 0]], "relaxed_in": "r²SCAN+rVV10", "starting_structure": "a calculated one from the Open Quantum Materials Database"}, "values": {"mean_charges_e": {"Cs": 0.88, "Bi": 1.43, "Ga": 0.74, "Br": -0.65}, "mean_basin_volumes_Å3": {"Cs": 42.1, "Bi": 22.0, "Ga": 19.4, "Br": 40.7}}, "ground_state": {"method": "r²SCAN+rVV10", "program": "our DFT code", "energy_above_hull_meV_per_atom": 81, "magnetic_order": "none"}, "run_times": {"this_property": ["Our DFT code, r²SCAN+rVV10 single point with Bader charges (10 atoms, 5×5×5 k-mesh): 28 s on 4 vCPUs (Intel Xeon)."]}}